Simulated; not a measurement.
{"formula": "Ca2NiRhN2", "space_group": "Pmmm", "property": "orbital make-up of the electronic states", "method": {"name": "r²SCAN, with Löwdin's projections of the states", "program": "our DFT code", "known_error": "In our tests on 61 crystals, our DFT code and VASP agreed within 0.05 eV on a centre and 1 point on a share nine times in ten, but another choice of orbitals often changes a share by 10 to 60% of itself, and typically moves a centre by 0.1 eV, or by 0.3 for an early metal's d and 0.7 for a metal's p."}, "notes": ["Our DFT code projects the states on free atoms' orbitals, made orthogonal by Löwdin's method, and our own script averages over energy, so counts and shares are approximate.", "A shell's centre is the mean energy of the middle 80% of its filled states, over all its element's atoms, and its marks are the means around their 10% and 90% points. Its count includes its share of the bonds, so a formally empty shell has one too.", "What a shell has below the lowest energy that is counted, as in the 2s bands of N, O and F, is left out, so its count can be short.", "Energies are from the Fermi level, and states are counted down to −12 eV. A shell may have gaps between its marks, so its centre is a mean and needn't be a level. Weight in a distant band can pull a mark far out, and the centre too.", "Densities of states are of both spins, and are converged to about 5%, except beside narrow peaks and in dips. Those at the Fermi level are averaged over about 0.1 eV, so beside a steep edge they take in its tail.", "The rest of the states lies in shells that aren't named, such as most elements' outer s, or in no orbital, as between the atoms. Most metals' empty p shells aren't projected on, so their neighbours' counts and shares take in part of that weight.", "The empty d shell of Ca is projected on for the shares, and not for the counts.", "The d shell of Ca is wide enough to take in part of the neighbours' states, so its weight at the Fermi level can be too high."], "structure": {"cell": {"a": 3.501, "b": 3.735, "c": 7.087}, "sites": [["Ca", "2q", 0, 0, 0.2461], ["Ni", "1f", 0.5, 0.5, 0], ["Rh", "1h", 0.5, 0.5, 0.5], ["N", "1d", 0.5, 0, 0.5], ["N", "1e", 0, 0.5, 0]], "relaxed_in": "r²SCAN", "starting_structure": "a calculated one from the Open Quantum Materials Database"}, "values": {"filled_shells": {"Ni 3d": {"electrons_per_atom": 8.6, "centre_eV": -2.13, "lower_mark_eV": -4.7, "upper_mark_eV": -1.0}, "Rh 4d": {"electrons_per_atom": 8.1, "centre_eV": -2.6, "lower_mark_eV": -5.7, "upper_mark_eV": -0.9}, "N 2p": {"electrons_per_atom": 4.4, "centre_eV": -4.34, "lower_mark_eV": -6.4, "upper_mark_eV": -1.5}}, "states_at_the_fermi_level_per_eV_per_atom": 0.42, "mean_states_per_eV_per_atom_in_ranges_from_the_fermi_level": {"−1.5 to 0 eV": 0.58, "−0.3 to 0 eV": 0.42, "0 to 0.3 eV": 0.4, "0 to 1.5 eV": 0.33}, "shares_at_the_fermi_level_percent": {"Ni 3d": 27, "Rh 4d": 26, "N 2p": 25, "Ca 3d": 14, "the rest": 8}, "states_at_the_fermi_level_per_eV_per_atom_of_its_element": {"Ca 3d": 0.17, "Ni 3d": 0.68, "Rh 4d": 0.67, "N 2p": 0.32}}, "ground_state": {"method": "r²SCAN", "program": "our DFT code", "energy_above_hull_meV_per_atom": 5, "magnetic_order": "none"}, "notes_on_the_results": {"notes": ["Within 1.5 eV of the Fermi level the density of states, per eV and atom and averaged over about 0.1 eV, is highest (1.05) at the lower end of that range. Within 1.5 eV of the Fermi level it is lowest (0.21) at +0.95 eV."]}, "run_times": {"this_property": ["Our DFT code, r²SCAN single point with density of states, 2 runs (6 atoms, 500 k-points, 3,420-point k-mesh for the density of states): 13 to 16 s each on 16 vCPUs (AMD EPYC).", "Of these, the runs added for the analysis of the shells (methods run: r²SCAN) used 4.3 vCPU-minutes.", "Of these, the runs added for the analysis of the Fermi level (methods run: r²SCAN) used 3.5 vCPU-minutes.", "A calculation may also rest on runs that weren't added for it."]}}